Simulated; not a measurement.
{"formula": "La2CdPtO6", "space_group": "P2_1/c", "property": "effective masses", "method": {"name": "r²SCAN without spin–orbit coupling or phonons, as the bare bands' conductivity masses, averaged over each edge's carriers at 300 K", "program": "The DFT code and BoltzTraP2 26.3.1", "known_error": "We have no test on the edges of a gap that may lie between d levels, whose masses depend strongly on the functional."}, "notes": ["A carrier's mass is the harmonic mean over directions.", "The distance to the next band is the least at one k-point, among the states within 0.1 eV of the edge.", "Spin–orbit coupling on its heavy atoms can change the masses markedly.", "Coordinates of k are in the reciprocal axes of the conventional cell.", "The remaining notes are on the crystal's structure and ground state.", "The gap of an oxide of Zn, Cd, In or tetravalent Sn in r²SCAN is often half the real one.", "With spin–orbit coupling a gap in r²SCAN is usually too narrow, so it needn't be nearer the real one than the gap without."], "values": {"electron_mass_mₑ": 1.4, "electron_masses_by_direction_mₑ": {"along b": 1.1, "at 10° from the normal to the ab plane": 1.4, "at 10° from a": 1.7}, "electron_density_of_states_mass_mₑ": 2.2, "effective_density_of_conduction_states_at_300_K_per_cm3": 8.3e+19, "conduction_bottom_at": "zone-boundary point k = (0.5, 0.5, −0.5)", "distance_to_the_next_conduction_band_eV": 0.0, "hole_mass_mₑ": 2.1, "hole_masses_by_direction_mₑ": {"along b": 1.9, "at 10° from a": 2.1, "at 10° from the normal to the ab plane": 2.6}, "hole_density_of_states_mass_mₑ": 3.6, "effective_density_of_valence_states_at_300_K_per_cm3": 1.7e+20, "valence_top_at": "zone-boundary point k = (0.5, 0.5, −0.5)", "distance_to_the_next_valence_band_eV": 0.0}, "structure": {"cell": {"a": 5.648, "b": 5.981, "c": 9.864, "beta": 124.74}, "sites": [["La", "4e", 0.2674, 0.0631, 0.7488], ["Cd", "2a", 0, 0, 0], ["Pt", "2d", 0.5, 0, 0.5], ["O", "4e", 0.1534, 0.0438, 0.2649], ["O", "4e", 0.258, 0.6833, 0.0522], ["O", "4e", 0.3868, 0.2144, 0.0626]], "relaxed_in": "r²SCAN", "starting_structure": "a calculated one from the Alexandria database"}, "ground_state": {"method": "r²SCAN", "program": "dft", "energy_above_hull_meV_per_atom": 0, "magnetic_order": "none"}, "notes_on_the_results": {"notes": ["Two bands meet at the conduction bottom, to within 5 meV.", "Two bands meet at the valence top, to within 5 meV."]}, "run_times": {"this_property": ["r²SCAN single point with band energies, 5 runs (20 atoms, 36 k-points): from 8 s (bands at 63 k-points) to 42 s (bands at 320 k-points) on 16 vCPUs, summing to 2.2 min.", "BoltzTraP2, band interpolation and Boltzmann transport (20 atoms, 7 bands, 569 irreducible k-points): 5 s on 4 vCPUs (AMD EPYC).", "Together these used 36 vCPU-minutes."]}}